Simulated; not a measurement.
{"capacitor": "A film of wurtzite Ga₀.₆₇Sc₀.₃₃N (0001), 8 cation planes thick, at the polar bulk's lattice, between N-ended TiN(111) electrodes", "model": "It's a periodic stack at 0 K, which starts as one domain with abrupt, coherent interfaces, though the search may move their outermost anions. One slab of the electrode joins the film's top to the next image's bottom, which shorts the capacitor. The cell's area is 28.4 Å², each plane has 3 of the film's cations, and the electrodes are strained onto it. The alloy is one ordered arrangement, with the same composition in every layer, and its rarer cations in zigzag chains of neighbours across the film, so its gap can differ from a random alloy's. Unless a change is named, the film starts stoichiometric, in whole bilayers. Polarisation is counted from the flat, layered form's, so it points to the metal-polar face.", "method": "Plane-wave PAW DFT in VASP 6.6.1 at 520 eV, with 5 irreducible k-points, Gaussian smearing of 0.15 eV and no spin. For each face the learned potential PET-MAD proposed structures, from a basin-hopping search of the registry and the outermost atoms' places, at one orientation of the electrode. Where it found several low ones, they were ranked by three DFT steps each, in a film of 6 cation planes whose middle was held as in the bulk. The whole stack's atoms and its third cell vector were then relaxed in r²SCAN+rVV10, with PET-MAD proposing the steps. Every other method is a single point on that structure. A barrier is the distance from the Fermi level to the film's band edge, extrapolated to its outermost cations along the straight line of the electrostatic potential at its middle's atoms, whose slope is the field. In a polar (001) fluorite that line is fitted with a tail from each face, which falls to 31% a plane, so its field is the one that the middle would have without the faces' distortions. r²SCAN+rVV10's edges are those of a crystal that repeats the film's middle, on a Γ-centred mesh and without spin–orbit coupling. Each other method's edges are those, moved by its difference from r²SCAN+rVV10 in the bulk. r²SCAN+rVV10, PBEsol, LDA and RPBE, whose gaps are too small, are each self-consistent in the whole stack. The values with HSE06's edges keep r²SCAN+rVV10's potential and Fermi level in the stack. The polarisation is the Berry phase of the crystal that repeats the middle, and the displacement field adds the electrons' response to the film's field, by PBEsol's optical permittivity. A layer's offset is null where it lacks a fifth or more of the bulk's anions. A contact is a pair within 1.2 times the sum of its covalent radii, and isn't a bond where anions lie between two metals.", "known_errors": "These ideal interfaces miss our marks against measured ones, which are rough, oxidised and full of defects. Our 52 barriers with HSE06's edges are a mean of 0.6 eV (28%) off, counting three that we couldn't calculate as wholly wrong, and their changes between electrodes 0.47 eV (94%), with 71% of signs right. In GaN the Fermi level always came out too near the valence band, by up to 1.2 eV. In our own tests, HSE06 in the whole stack differed from its edges alone by a mean of 0.15 eV, and by up to 0.7 (25%). An electrode twice as thick moved two stacks' barriers by up to 0.07 eV (3%), and Quantum ESPRESSO matched VASP's PBEsol barriers to a mean of 0.01 eV (under 1%). The barriers' changes on switching also miss our mark. Eight are a mean of 0.7 eV (130%) from measured ones, which is worse than guessing no change. SrRuO₃'s screening length on BaTiO₃ is 2.1 and 3.4 times two measured ones. An electrode twice as thick moved two stacks' changes by 0.05 eV (14 and 10%). Faces of nearly the same energy can have very different barriers, and the search can miss a lower one. Between HfO₂, Hf₀.₅Zr₀.₅O₂ and ZrO₂ on one electrode, beyond the usual shift between those films, 30% of the barriers differed by over 0.25 eV (14% of their mean), and the worst by 2.5 eV, which can reverse the change on switching. So such a difference may come from the face that was found, and not from the film or electrode.", "numerical_checks": "The relaxation took 4 DFT points, and left a largest force of 0.025 eV/Å. A single point with spin ended with no moment over 0.05 µB. A finer k-mesh moves PBEsol's barriers by up to 0.017 eV (0.5% of its gap), and the voltage across the film from -0.543 to -0.564 V (by 4%).", "the_film's_bulk": {"lattice": "stress-free", "atoms_in_its_cell": 12, "that_cell's_r²SCAN+rVV10_edges_A": [5.725, 5.725, 5.174], "angles_deg": [90.0, 90.0, 120.0], "gaps_eV": {"r²SCAN+rVV10": 3.49, "PBEsol": 3.05, "LDA": 3.09, "RPBE": 3.19, "HSE06": 4.32}, "the_polar_phase's_r²SCAN+rVV10_polarisation_across_the_film_uC_per_cm2": 114.9, "its_PBEsol_optical_permittivity": 6.32}, "the_electrodes": {"crystal": "rock-salt TiN", "face": "N-ended TiN(111)", "r²SCAN+rVV10_bulk_a_b_c_A": [4.222, 4.222, 4.222], "principal_strains_to_fit_the_film_percent": [-4.1, -4.1], "atomic_planes": 11, "atoms_in_its_first_plane": {"N": 4}}, "on_switching": {"about": "The downward state is the upward one inverted. Each polarity has its own lowest interfaces, so these include any change in their bonding or registry, which a real electrode may not follow. The effective screening length is ε₀ times the barrier's change over the displacement field's, and is negative where that bonding outweighs the imperfect screening.", "either_electrode": {"electron_barrier_with_the_polarisation_pointing_away_less_towards_it_eV": {"r²SCAN+rVV10": 0.61, "PBEsol": 0.54, "LDA": 0.55, "RPBE": 0.57, "the_methods_agree_in_sign": "yes", "PBEsol_on_a_finer_k-mesh": 0.56}, "r²SCAN+rVV10_effective_screening_length_A": 0.025}}, "polarised_upwards": {"outcome": "It stays polar, with 97% of the bulk's polarisation across its middle.", "between_the_outermost_cation_planes_A": 18.1, "barriers_at_the_bottom_and_top_eV": {"HSE06's edges on r²SCAN+rVV10's line-up": {"for_electrons": [3.19, 2.58], "for_holes": [1.09, 1.7]}, "r²SCAN+rVV10": {"for_electrons": [2.86, 2.25], "for_holes": [0.58, 1.19]}, "PBEsol": {"for_electrons": [2.48, 1.93], "for_holes": [0.53, 1.07]}, "LDA": {"for_electrons": [2.53, 1.99], "for_holes": [0.52, 1.07]}, "RPBE": {"for_electrons": [2.61, 2.04], "for_holes": [0.53, 1.1]}, "PBEsol_on_a_finer_k-mesh": {"for_electrons": [2.49, 1.93], "for_holes": [0.51, 1.08]}}, "upward_field_in_the_film_MV_per_cm": {"r²SCAN+rVV10": -3.4, "PBEsol": -3.0, "LDA": -3.0, "RPBE": -3.1}, "r²SCAN+rVV10_in_the_middle": {"upward_polarisation_of_its_structure_at_no_field_uC_per_cm2": 112.0, "upward_displacement_field_uC_per_cm2": 110.2, "strain_across_the_film_percent": -0.1}, "r²SCAN+rVV10_cation_planes_from_the_bottom": {"height_A": [0.0, 2.55, 5.16, 7.75, 10.34, 12.9, 15.46, 18.1], "cations'_offset_above_their_layer's_anions_A": [0.49, 0.55, 0.57, 0.57, 0.56, 0.55, 0.56, 0.62], "that_offset_in_the_bulk_A": [0.58, 0.58, 0.58, 0.58, 0.58, 0.58, 0.58, 0.58], "states_at_the_Fermi_level_per_eV_and_cation": [0.017, 0.0027, 0.0006, 0.00015, 9.7e-05, 0.00042, 0.002, 0.0083], "cations'_mean_Bader_charge_e": [1.7, 1.71, 1.7, 1.7, 1.7, 1.7, 1.7, 1.73]}, "r²SCAN+rVV10_interfaces": {"bottom": {"outermost_cations_to_the_electrode's_first_plane_A": 2.23, "that_plane's_buckling_A": 0.22, "outermost_non-metals'_heights_beyond_those_cations_A": {"N": [-0.1, 0.76, 0.81]}, "contacts_from_the_film_to_the_electrode": [{"pair": "N–N", "per_nm2": 7.0, "shortest_and_mean_A": [1.43, 1.43]}, {"pair": "Sc–N", "per_nm2": 3.5, "shortest_and_mean_A": [2.16, 2.16]}, {"pair": "N–Ti", "per_nm2": 3.5, "shortest_and_mean_A": [2.68, 2.68]}, {"pair": "Sc–Ti", "per_nm2": 10.6, "shortest_and_mean_A": [3.35, 3.48]}], "Bader_charge_of_the_electrode's_nearer_half_e_per_nm2": -1.62, "outermost_non-metals'_mean_Bader_charges_e": {"N": -1.21}, "search": "PET-MAD relaxed 192 structures, and DFT tried 4. In J/m² over the chosen one they had 0.14, 0.24, 0.00, 0.36 in r²SCAN+rVV10, roughly, and -0.00, -0.00, 0.00, 0.00 on PET-MAD."}, "top": {"outermost_cations_to_the_electrode's_first_plane_A": 1.98, "that_plane's_buckling_A": 0.02, "outermost_non-metals'_heights_beyond_those_cations_A": {"N": [-0.62, -0.62, -0.62]}, "contacts_from_the_film_to_the_electrode": [{"pair": "Ga–N", "per_nm2": 3.5, "shortest_and_mean_A": [2.01, 2.01]}, {"pair": "Sc–N", "per_nm2": 10.6, "shortest_and_mean_A": [2.35, 2.36]}, {"pair": "Ga–Ti", "per_nm2": 3.5, "shortest_and_mean_A": [3.16, 3.16]}, {"pair": "Sc–Ti", "per_nm2": 10.6, "shortest_and_mean_A": [3.17, 3.18]}], "Bader_charge_of_the_electrode's_nearer_half_e_per_nm2": -4.9, "outermost_non-metals'_mean_Bader_charges_e": {"N": -1.63}, "search": "PET-MAD relaxed 192 structures, and DFT tried 2. In J/m² over the chosen one they had 0.00, 0.16 in r²SCAN+rVV10, roughly, and 0.00, 0.14 on PET-MAD."}}, "r²SCAN+rVV10_structure": {"formula": "N48Sc8Ga16Ti20", "cell_A": [[5.725, 0.0, 0.0], [-2.862, 4.958, 0.0], [-1.234, 1.722, 34.553]], "only_these_atoms_are_printed": "those from 0.7 Å inside the outermost cations' planes to 3.7 Å outside", "atoms_x_y_z_A": "Ti 3.14 1.61 -3.32; Ti 0.33 1.63 -3.28; Ti 1.71 4.15 -3.25; Ti -1.14 4.10 -3.24; N 0.28 4.94 -2.35; N -2.57 4.94 -2.34; N 1.66 2.48 -2.12; N -1.20 2.38 -2.12; N 1.77 3.04 -0.81; N -1.09 1.98 -0.76; Sc 5.69 0.03 -0.21; Ga 0.01 3.36 0.09; N 1.95 0.05 0.10; Ga 2.88 1.69 0.12; N 5.65 0.02 17.48; N 2.86 1.75 17.48; N 0.02 3.29 17.49; Ga 4.75 1.68 17.88; Ga 1.89 3.34 18.05; Sc 1.88 0.03 18.38; N 1.90 3.35 20.06; N -0.98 3.37 20.08; N 3.32 0.85 20.08; N 0.49 0.87 20.09; Ti -0.96 1.69 21.04; Ti 0.47 4.16 21.09; Ti 1.91 1.69 21.09; Ti -2.40 4.17 21.10"}}, "run_times": ["r²SCAN+rVV10 relaxation of the film's bulk crystal in VASP (12 atoms): 2,626 s on 32 vCPUs (AMD EPYC).", "r²SCAN+rVV10, PBEsol, LDA, RPBE, TASK band edges of the film's bulk crystal in VASP (12 atoms): 239 s on 32 vCPUs (AMD EPYC).", "HSE06 band edges of the film's bulk crystal in VASP (12 atoms): 3,749 s on 32 vCPUs (AMD EPYC).", "r²SCAN+rVV10 Berry phases and PBEsol optical permittivity of the film's bulk crystal in VASP (12 atoms): 886 s on 32 vCPUs (AMD EPYC).", "r²SCAN+rVV10 relaxation of an electrode's bulk crystal in VASP (8 atoms): 752 s on 16 vCPUs (AMD EPYC).", "search for an interface's structure with the learned potential PET-MAD, 2 runs (68 atoms): 321 to 395 s each on 32 vCPUs (AMD EPYC, Intel Xeon).", "first relaxation of a capacitor with the learned potential PET-MAD, 6 runs (80 to 92 atoms): 13 to 18 s each on 8 vCPUs (AMD EPYC, Intel Xeon).", "r²SCAN+rVV10 relaxation of a capacitor in VASP, with steps from PET-MAD, 6 runs (80 to 92 atoms): 1,566 to 2,177 s each on 32 vCPUs (AMD EPYC).", "r²SCAN+rVV10 single point of a capacitor in VASP, with Bader charges by critic2 (92 atoms): 844 s on 32 vCPUs (AMD EPYC).", "PBEsol, LDA, RPBE single points of a capacitor in VASP (92 atoms): 1,153 s on 32 vCPUs (Intel Xeon).", "PBEsol single point of a capacitor in VASP (92 atoms): 1,178 s on 32 vCPUs (AMD EPYC).", "r²SCAN+rVV10 single point of a capacitor with spin in VASP (92 atoms): 1,957 s on 32 vCPUs (AMD EPYC).", "r²SCAN+rVV10 band edges and Berry phase of a crystal that repeats the film's middle in VASP (12 atoms): 128 s on 32 vCPUs (AMD EPYC)."]}